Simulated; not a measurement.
{"formula": "Cs4LiPu3O12", "space_group": "Fmm2", "property": "band gap", "method": {"name": "HSE06, without phonons or spin–orbit coupling", "program": "dft", "known_error": "We have no test on such magnets, and in our tests on four magnetic dioxides of actinides HSE06 missed the measured gap by 0.3 eV on average."}, "notes": ["Whether the gap is direct is judged in the zone of the magnetic cell, which is twice as large as the crystal's primitive cell and folds its bands.", "HSE06 with spin–orbit coupling isn't set up here for magnets.", "Spin–orbit coupling, which is left out, splits a partly filled f shell, and may change this gap markedly.", "The remaining notes are on the crystal's structure and ground state.", "A partly filled 5f shell has several states in r²SCAN, and a calculation can end in one that is up to 0.1 eV per atom above the lowest, with another gap and another ranking of the magnetic orders. An order of the 5f electrons can distort a crystal far more here than it really does: in our tests it strained a cubic one by 3.5%.", "r²SCAN puts the filled 5f levels of plutonium too high and the empty ones too low, so the real gap may be much wider than r²SCAN's, as it was by 1.5 to 2 eV in our tests of three dioxides.", "The ground state's band edges weren't searched for again with spin–orbit coupling, so its gap with that may be too wide. The ground state's two gaps alone don't show whether spin–orbit coupling has inverted the bands.", "r²SCAN can choose the wrong magnetic order, or give one to a crystal that really has none."], "caution": "The crystal's structure or ground state is in some doubt; see the notes after the results.", "structure": {"cell": {"a": 8.787, "b": 12.532, "c": 12.663}, "sites": [["Cs", "8b", 0.25, 0.25, 0], ["Cs", "8d", 0.2364, 0, 0.2355], ["Li", "4a", 0, 0, 0.9299], ["Pu", "4a", 0, 0, 0.4916], ["Pu", "8c", 0, 0.2434, 0.7506], ["O", "8b", 0.25, 0.25, 0.2504], ["O", "8c", 0, 0.1307, 0.6357], ["O", "8c", 0, 0.1353, 0.855], ["O", "8c", 0, 0.1405, 0.3632], ["O", "8c", 0, 0.1533, 0.1477], ["O", "8d", 0.2085, 0, 0.4899]], "relaxed_in": "r²SCAN", "starting_structure": "a calculated one from the Alexandria database"}, "values": {"band_gap_eV": 2.32, "gap_type": "indirect, but nearly direct", "least_direct_gap_eV": 2.34, "band_gap_with_spin_orbit_eV": null}, "ground_state": {"method": "r²SCAN", "program": "dft", "energy_above_hull_meV_per_atom": 35, "band_gap_eV": 0.89, "band_gap_with_spin_orbit_eV": 0.28, "magnetic_order": "antiferromagnetic", "kind_of_order_is_decided_in_this_method": false}, "notes_on_the_results": {"notes": ["The remaining notes are on the crystal's structure and ground state.", "The crystal's relaxation began in space group Im-3m with 20 atoms in the primitive cell, and didn't keep that symmetry.", "The ground state's moments on plutonium are the spins alone, without the orbital moments that spin–orbit coupling brings. The real moments on plutonium, and their order, may be quite different, or they may vanish.", "The magnetic order is undecided, since a start with parallel spins from this structure ends lower.", "Against the structure on which the magnetic orders were first compared, the lowest one's relaxation strains the crystal by up to 1.9% and shifts atoms by up to 0.80 Å.", "Relaxed from the crystal's structure, a start with parallel spins ends as low or lower, so the magnetic order is in doubt."]}, "run_times": {"this_property": ["HSE06 single point with band energies, 2 runs (40 atoms, 16 k-points, bands at 3 k-points, spin-polarised): 16 to 27 min each on 32 vCPUs (Intel Xeon).", "PBEsol+U single point, 2 runs (40 atoms, 4 k-points, spin-polarised): 46 s to 6.1 min each on 4 vCPUs (Intel Xeon).", "PBEsol+U search for the lowest filling of the orbitals (40 atoms, 4 k-points, spin-polarised, light settings): 8.1 min on 16 vCPUs (Intel Xeon).", "Together these used 26 vCPU-hours."]}}